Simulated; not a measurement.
{"formula": "IrSi3", "space_group": "P6_3mc", "property": "relaxed structure and ground state", "method": {"name": "HSEsol", "program": "dft", "in_general": "The crystal is relaxed with density functional theory in a plane-wave PAW code, using HSEsol, a hybrid of PBEsol with a quarter of exact exchange at short range, with spin. DFT starts from a learned potential's guess (PET-MAD or PET-OMat) where that lies near the starting structure, and from the starting structure too where the guess goes far. A few collinear magnetic orders are tried wherever a moment survives, and the relaxation keeps the starting symmetry unless such an order lowers it. All this is at 0 K, for perfectly ordered crystals, without zero-point energy, spin–orbit coupling, a Hubbard U or long-range dispersion forces. Here r²SCAN relaxes each crystal first and searches its magnetic orders. HSEsol then relaxes it again on a coarser k-mesh, and its energy is corrected to the usual mesh by the change that r²SCAN shows between the two. In HSE06, where we tested it, that leaves an error of about 2 meV per atom in an insulator, and up to 20 in a metal. Where both functionals give a crystal no moments and a gap of over 0.15 eV, and r²SCAN shows that the coarser mesh displaces its structure, that is corrected in the same way.", "caveats": ["HSEsol keeps HSE06's screening length, which HSE06's authors chose partly by its agreement with 13 solids' measured band gaps."]}, "notes": ["HSEsol began from r²SCAN's result, and ran on a coarser k-mesh. Its energy is corrected to the usual mesh by the change that r²SCAN shows between the two, which in a metal leaves it uncertain by 5 to 20 meV per atom."], "values": {"volume_Å3_per_atom": 14.97, "density_g_per_cm3": 7.67, "formation_energy_eV_per_atom": 0.038, "band_gap_eV": 0.0, "magnetic_order": "none"}, "structure": {"cell": {"a": 4.703, "c": 6.254}, "sites": [["Ir", "2b", "1/3", "2/3", 0], ["Si", "6c", 0.1677, 0.8323, 0.3329]], "relaxed_in": "HSEsol", "starting_structure": "a calculated one from the Materials Project", "before_relaxation": {"space_group": "P6_3mc", "cell": {"a": 4.778, "c": 6.423}, "sites": [["Ir", "2b", "1/3", "2/3", 0], ["Si", "6c", 0.1673, 0.8327, 0.3268]]}}, "notes_on_the_results": {"notes": ["Relaxed IrSi₃: space group P6_3mc, 8 atoms in the primitive cell, 14.97 Å³ per atom, 7.67 g/cm³", "Neighbours: Ir has 9 Si (3 at 2.48 and 6 at 2.57 Å). Si has 4 Si (2 at 2.34 and 2 at 2.37 Å) and 3 Ir (1 at 2.48 and 2 at 2.57 Å).", "Formation energy: 0.038 eV per atom, from fcc Ir (space group Fm-3m) and Si (space group Fd-3m).", "Magnetism: no moments. No lower state with moments came from a search in r²SCAN, or from a start with high spins in HSEsol.", "r²SCAN had relaxed the crystal to 15.47 Å³ per atom.", "Band gap (HSEsol): none, so it is a metal."]}, "run_times": {"this_calculation": ["The learned potential PET-MAD, first guess at the structure, which DFT may not use (8 atoms): 11 s on 4 vCPUs (Intel Xeon).", "r²SCAN single point, 10 runs (8 atoms): from 4 s (108 k-points) to 10 s (384 k-points, spin-polarised, light settings) on 4 vCPUs (AMD EPYC), summing to 74 s.", "r²SCAN single point, 4 runs (16 atoms, 192 k-points, spin-polarised, light settings): 12 to 15 s each on 16 vCPUs, summing to 52 s.", "r²SCAN relaxation (8 atoms, 384 k-points, 5 steps): 10 s on 4 vCPUs (AMD EPYC).", "r²SCAN relaxation (8 atoms, 968 k-points, 5 steps): 7 s on 16 vCPUs (AMD EPYC).", "HSEsol single point, 3 runs (8 atoms, 108 k-points): from 24 s to 70 s (spin-polarised) on 16 vCPUs, summing to 2.5 min.", "HSEsol relaxation, 3 runs (8 atoms, 108 k-points, 6 steps): from 1.8 min to 8.0 min (spin-polarised) on 16 vCPUs, summing to 14 min.", "Together these used 4.7 vCPU-hours."]}}